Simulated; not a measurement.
{"formula": "Rb3Ce2YSe6", "space_group": "C2/m", "property": "altermagnetism and spin splitting", "method": {"name": "r²SCAN+rVV10", "program": "dft", "known_error": "Its classing of a given order agreed with a second analysis for all 137 antiferromagnets in our tests, so it is as sure as the calculated order and structure."}, "notes": ["These values belong to the calculated collinear order, which may well not be the real one, and another order would have others.", "The remaining notes are on the crystal's structure and ground state.", "r²SCAN leaves the 4f electron of trivalent Ce at the Fermi level, which can make an insulator a metal. A partly filled 4f shell has several states in r²SCAN, and a calculation can end in one that is up to 0.1 eV per atom above the lowest.", "r²SCAN+rVV10 can choose the wrong magnetic order, or give one to a crystal that really has none."], "caution": "The crystal's structure or ground state is in some doubt; see the notes after the results.", "values": {"is_altermagnet": false, "largest_spin_moment_within_a_sphere_μB": 1.02}, "structure": {"cell": {"a": 7.497, "b": 12.985, "c": 8.274, "beta": 107.59}, "sites": [["Rb", "2a", 0, 0, 0], ["Rb", "4g", 0, 0.3314, 0], ["Ce", "4h", 0, 0.1664, 0.5], ["Y", "2d", 0, 0.5, 0.5], ["Se", "4i", 0.2432, 0, 0.7017], ["Se", "8j", 0.229, 0.3378, 0.7009]], "relaxed_in": "r²SCAN+rVV10", "starting_structure": "a calculated one from the Alexandria database"}, "ground_state": {"method": "r²SCAN+rVV10", "program": "dft", "energy_above_hull_meV_per_atom": 3, "magnetic_order": "antiferromagnetic", "kind_of_order_is_decided_in_this_method": false}, "notes_on_the_results": {"notes": ["In the calculated order, spins are opposed in all of the Ce–Ce pairs at 4.33 Å. The real crystal's pattern can be another.", "It isn't an altermagnet, since an inversion takes one spin's atoms to the other's, which makes the two spins' bands the same at every k-point. None of the orders that were searched is one.", "The remaining notes are on the crystal's structure and ground state.", "The magnetic order is undecided, since the lowest states are too close to rank with confidence.", "The gap depends on the order: in r²SCAN+rVV10 and on the same k-points, another state, with a net moment of 2.0 μB per formula unit, has a gap that is 0.10 eV narrower.", "Beside the open 4f shell of trivalent Ce, the gap in r²SCAN+rVV10 usually opens at the 4f levels, and one of this size was typically a third of HSE06's in our tests."]}}